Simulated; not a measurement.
{"material": "amorphous Co₆₈Nb₁₈Fe₁₄", "nominal_atomic_percent": {"Co": 68.0, "Fe": 14.0, "Nb": 18.0}, "how_its_cells_were_made": "The learned potential PET-OMat-S 1.0 cooled 4 melts of about 100 atoms (starting temperature 1900 to 2100 K) at 15 to 16 K/ps, with its pressure corrected to DFT's, to 45% of their starting temperature, and then to 300 K in a few ps. VASP, in r²SCAN at one k-point, with collinear spin from a ferromagnetic start, then relaxed each glass's atoms and volume at 0 K. So fast a quench leaves more disorder than a real glass has, and the composition may really crystallise or unmix.", "cell": "Number 3 of 4. One cell's values scatter about the glass's.", "atoms_in_the_cell": {"Co": 68, "Fe": 14, "Nb": 18}, "structure": {"method": "A learned potential's quench, relaxed in r²SCAN by VASP.", "cubic_cell_side_angstrom": 10.706, "positions_angstrom": {"Co": [[6.51, 6.34, 1.21], [9.53, 0.83, 1.83], [7.28, 8.82, 8.31], [3.8, 3.58, 0.65], [5.91, 8.23, 10.39], [8.97, 10.55, 7.22], [3.86, 1.73, 5.26], [0.67, 6.04, 3.11], [9.51, 6.16, 5.07], [4.42, 7.88, 1.77], [4.34, 10.19, 5.72], [8.75, 3.97, 4.28], [3.18, 6.18, 8.69], [10.12, 1.79, 3.92], [5.3, 7.25, 8.16], [6.07, 4.09, 10.67], [5.85, 1.47, 6.47], [9.55, 5.95, 9.03], [6.81, 3.93, 6.51], [6.92, 10.28, 10.63], [5.38, 1.71, 10.42], [7.05, 5.53, 4.68], [7.0, 6.32, 9.55], [3.51, 2.4, 2.98], [10.63, 5.78, 0.65], [0.22, 0.08, 8.52], [3.14, 4.0, 4.67], [4.47, 3.49, 6.72], [5.89, 8.05, 5.96], [6.17, 2.76, 8.51], [0.4, 3.97, 7.69], [5.4, 4.98, 8.33], [0.0, 1.93, 6.5], [8.86, 8.5, 6.17], [1.97, 9.48, 4.98], [7.79, 8.03, 4.2], [1.67, 1.44, 4.6], [9.14, 4.27, 6.67], [2.0, 4.21, 2.43], [2.33, 10.08, 9.05], [3.19, 6.16, 3.44], [5.8, 9.39, 3.76], [7.87, 4.28, 8.81], [2.38, 5.13, 6.85], [1.39, 2.14, 8.86], [4.69, 6.0, 10.48], [4.55, 10.3, 9.98], [2.12, 8.18, 2.94], [7.26, 4.24, 2.32], [8.52, 10.44, 4.1], [2.54, 9.29, 0.92], [10.68, 1.65, 10.67], [8.33, 5.04, 0.34], [3.91, 8.17, 4.47], [7.87, 2.14, 3.07], [0.31, 7.97, 1.5], [0.64, 9.02, 6.9], [0.42, 10.14, 0.48], [5.87, 3.3, 4.42], [2.22, 2.8, 6.7], [6.93, 8.52, 1.88], [1.49, 3.52, 0.29], [5.05, 10.21, 1.49], [0.63, 10.28, 2.92], [9.57, 8.5, 8.45], [5.83, 0.95, 4.02], [9.13, 9.26, 2.02], [10.06, 3.82, 9.96]], "Fe": [[7.22, 0.17, 2.12], [6.89, 0.53, 8.49], [1.83, 6.74, 5.16], [5.11, 9.61, 7.86], [5.6, 2.22, 1.96], [2.01, 0.36, 6.77], [6.94, 10.12, 5.97], [1.2, 1.81, 2.25], [5.77, 6.98, 3.49], [3.43, 3.7, 9.06], [9.08, 10.46, 9.94], [10.51, 10.63, 5.4], [3.65, 8.16, 9.87], [1.24, 5.2, 9.38]], "Nb": [[2.44, 6.25, 0.92], [8.15, 1.88, 5.6], [7.89, 2.26, 0.29], [8.77, 6.36, 2.59], [9.97, 3.62, 1.98], [7.72, 6.43, 7.04], [10.45, 8.26, 4.18], [0.95, 7.95, 9.63], [3.98, 1.29, 8.15], [3.04, 8.16, 7.11], [0.49, 4.1, 4.88], [3.35, 10.58, 3.22], [2.89, 1.18, 0.36], [8.73, 7.8, 10.66], [4.82, 4.79, 2.45], [0.13, 6.55, 7.06], [9.13, 2.11, 8.43], [4.66, 5.8, 5.72]]}}, "density": {"method": "The volume that VASP's r²SCAN gave after the learned potential's quench.", "known_error": "Against 31 measured amorphous metals it was 3% high on average, and its root-mean-square error in a change was 9%.", "g_per_cm3": 8.75}}